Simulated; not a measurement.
{"formula": "Ba3Fe2IrO9", "space_group": "P-3m1", "property": "orbital make-up of the electronic states", "method": {"name": "r²SCAN+U (U = 2.5 eV on Fe), with Löwdin's projections of the states", "program": "our DFT code", "known_error": "In our tests on eleven compounds of Cr to Ni, VASP's U, which acts on other orbitals than our DFT code's, gave the d states 1 to 9 points more of the valence edge, in one made the lowest empty state another band's, and moved the d states' centre up by up to 0.4 eV and the anion's p down by up to 0.6 in the five where those were compared, while another choice of orbitals often changes a share by 10 to 60% of itself."}, "notes": ["Our DFT code projects the states on free atoms' orbitals, made orthogonal by Löwdin's method, and our own script averages over energy, so counts and shares are approximate.", "A shell's centre is the mean energy of the middle 80% of its filled states, over all its element's atoms, and its marks are the means around their 10% and 90% points. Its count includes its share of the bonds, so a formally empty shell has one too.", "What a shell has below the lowest energy that is counted, as in the 2s bands of N, O and F, is left out, so its count can be short.", "Energies are from the valence-band top, and states are counted down to −12 eV, or −17 for Ba 5p. A shell may have gaps between its marks, so its centre is a mean and needn't be a level. Weight in a distant band can pull a mark far out, and the centre too.", "The U lowers the filled states of the shell that it acts on and raises the empty ones, so these figures depend on its size.", "The shares of the highest filled and the lowest empty state are means over any states that are degenerate with them. Those within 0.3 eV can differ, since a flatter band nearby can outweigh that state.", "The rest of the states lies in shells that aren't named, such as most elements' outer s, or in no orbital, as between the atoms. Most metals' empty p shells aren't projected on, so their neighbours' counts and shares take in part of that weight.", "The empty d shell of Ba is projected on for the shares, and not for the counts.", "The d shell of Ba is wide enough to take in part of the neighbours' states, so its weight in the filled states can be too high.", "These states are calculated without spin–orbit coupling, which would split Ba 5p and Ir 5d.", "The remaining notes are on the crystal's structure and ground state.", "The magnetic orders were compared without spin–orbit coupling, which is strong on Ir, and can change which is lowest.", "r²SCAN+U can choose the wrong magnetic order, or give one to a crystal that really has none."], "caution": "The crystal's structure or ground state is in some doubt; see the notes after the results.", "values": {"filled_shells": {"Ba 5p": {"electrons_per_atom": 5.9, "centre_eV": -10.59, "lower_mark_eV": -10.9, "upper_mark_eV": -9.0}, "Fe 3d": {"electrons_per_atom": 5.7, "centre_eV": -5.56, "lower_mark_eV": -6.9, "upper_mark_eV": -1.7}, "Ir 5d": {"electrons_per_atom": 6.1, "centre_eV": -4.82, "lower_mark_eV": -6.7, "upper_mark_eV": -0.3}, "O 2p": {"electrons_per_atom": 5.1, "centre_eV": -2.48, "lower_mark_eV": -5.9, "upper_mark_eV": -0.7}}, "shares_within_0.3_eV_of_the_valence_band_top_percent": {"O 2p": 60, "Ir 5d": 33, "Ba 5d": 3, "Fe 3d": 1, "the rest": 3}, "shares_within_0.3_eV_of_the_conduction_band_bottom_percent": {"Ir 5d": 45, "O 2p": 42, "Fe 3d": 5, "Ba 5d": 5, "the rest": 3}, "shares_of_the_highest_filled_state_percent": {"O 2p": 61, "Ir 5d": 33, "Ba 5d": 3, "Fe 3d": 1, "the rest": 2}, "shares_of_the_lowest_empty_state_percent": {"Ir 5d": 48, "O 2p": 38, "Ba 5d": 6, "Fe 3d": 4, "the rest": 4}}, "structure": {"cell": {"a": 5.705, "c": 7.004}, "sites": [["Ba", "1a", 0, 0, 0], ["Ba", "2d", "1/3", "2/3", 0.3348], ["Fe", "2d", "1/3", "2/3", 0.8558], ["Ir", "1b", 0, 0, 0.5], ["O", "3e", 0.5, 0, 0], ["O", "6i", 0.1612, 0.8388, 0.6597]], "relaxed_in": "r²SCAN+U (U = 2.5 eV on Fe)", "starting_structure": "a calculated one from the Alexandria database"}, "ground_state": {"method": "r²SCAN+U", "program": "our DFT code", "energy_above_hull_meV_per_atom": 9, "magnetic_order": "antiferromagnetic"}, "notes_on_the_results": {"notes": ["The highest energy at which Ba 5p holds most of the states is −10.26 eV, and the next band begins 3.00 eV above that.", "The remaining notes are on the crystal's structure and ground state.", "The crystal lies 9 meV per atom above another structure of this formula, one built by analogy with a form of Ba₃Fe₂TiO₉, in space group P6_3mc.", "The crystal has moments on Ir, which has no U, and in our tests on such compounds the gap in r²SCAN+U was typically a third of HSE06's."]}, "run_times": {"this_property": ["Our DFT code, r²SCAN+U single point with density of states, 2 runs (30 atoms, 108 k-points, 484-point k-mesh for the density of states, spin-polarised): 61 s each on 16 vCPUs (AMD EPYC).", "Of these, the runs added for the analysis of the shells (methods run: r²SCAN+U) used 16 vCPU-minutes.", "Of these, the runs added for the analysis of the band edges (methods run: r²SCAN+U) used 16 vCPU-minutes.", "A calculation may also rest on runs that weren't added for it."]}}